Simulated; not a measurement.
{"formula": "Cu2ZrTeS2", "space_group": "C2/m", "property": "spin–orbit splittings at the band edges", "method": {"name": "r²SCAN with spin–orbit coupling", "program": "dft", "known_error": "In our tests on 11 semiconductors with no atom heavier than tellurium, r²SCAN's split-off energies were typically 5% under the measured ones (in Carrier and Wei, arXiv:cond-mat/0403409), while its gaps are usually too narrow, and its spin splittings have had only one test against measurement (Sakano et al., arXiv:1205.3005)."}, "notes": ["The bands, and so the gap, were made self-consistent with spin–orbit coupling, with no atom moved.", "The crystal has an inversion, which with time reversal keeps every level twofold, so no band's spins are split.", "Coordinates of k are in the reciprocal axes of the conventional cell.", "The remaining notes are on the crystal's structure and ground state.", "r²SCAN puts Cu's and Ag's filled d levels too high, so such a compound's gap is typically 0.6 to 1.1 eV too narrow, and can close."], "structure": {"cell": {"a": 19.519, "b": 3.905, "c": 7.324, "beta": 102.48}, "sites": [["Cu", "4i", 0.0468, 0, 0.163], ["Cu", "4i", 0.2902, 0, 0.5782], ["Zr", "4i", 0.3624, 0, 0.9624], ["Te", "4i", 0.2528, 0, 0.2208], ["S", "4i", 0.0747, 0, 0.8597], ["S", "4i", 0.4104, 0, 0.6835]], "relaxed_in": "r²SCAN", "starting_structure": "a calculated one from the Open Quantum Materials Database"}, "values": {"r²SCAN_gap_without_the_coupling_eV": 0.29, "r²SCAN_gap_with_the_coupling_eV": 0.25, "valence_top_at": "Γ", "conduction_bottom_at": "zone-boundary point k = (0, 0, 0.5)", "valence_spin_splitting_meV": 0, "valence_spin_splitting_coefficient_α_eV_Å": 0, "conduction_spin_splitting_meV": 0, "conduction_spin_splitting_coefficient_α_eV_Å": 0}, "ground_state": {"method": "r²SCAN", "program": "dft", "energy_above_hull_meV_per_atom": 52, "magnetic_order": "none"}, "notes_on_the_results": {"notes": ["Without the coupling, neither edge is a threefold level that lies clear of the other bands, so no split-off energy is given."]}, "run_times": {"this_property": ["r²SCAN+SOC single point with band energies (12 atoms, 60 k-points, with a search for the band edges over many further k-points): 21 s on 16 vCPUs (AMD EPYC)."]}}